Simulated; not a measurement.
{"formula": "Sr3In2Ge3O12", "space_group": "Ia-3d", "property": "refractive index and optical absorption", "method": {"name": "r²SCAN by independent particles, moved to HSE06's gap, without excitons, local fields, phonons or spin–orbit coupling", "program": "dft", "known_error": "In our tests on 54 crystals with direct gaps over 1.2 eV, it missed the refractive index measured below the gap by 3% on average, while Abbe numbers were about a quarter too high, and absorption near the edge was often only half the measured."}, "notes": ["The remaining notes are on the crystal's structure and ground state.", "The gap in r²SCAN is typically 20 to 30% too narrow, by our tests."], "values": {"refractive_index_at_long_wavelengths": 1.82, "electronic_permittivity": 3.31, "refractive_index_at_589_nm": 1.85, "abbe_number": 42, "onset_of_direct_absorption_at_1_per_μm_eV": 4.57, "onset_above_band_gap_eV": 0.12, "onset_of_direct_absorption_at_10_per_μm_eV": 5.39, "direct_absorption_at_589_nm_per_μm": 0, "efficiency_of_an_ideal_solar_cell_0.5_μm_thick_by_direct_absorption_percent": 0.0}, "measured": ["Measured: refractive index 1.859 (at 589 nm)."], "structure": {"cell": {"a": 12.9}, "sites": [["Sr", "24c", 0.125, 0, 0.25], ["In", "16a", 0, 0, 0], ["Ge", "24d", 0.375, 0, 0.25], ["O", "96h", 0.0386, 0.0508, 0.656]], "relaxed_in": "r²SCAN", "starting_structure": "a guess, made by putting other elements into another crystal's structure, and relaxing or resizing it with learned potentials"}, "ground_state": {"method": "r²SCAN", "program": "dft", "energy_above_hull_meV_per_atom": 0, "magnetic_order": "none"}, "notes_on_the_results": {"notes": ["Every transition is moved up by 1.07 eV, which makes the least direct gap 4.45 eV, as in HSE06. That is also its band gap.", "The transition across r²SCAN's least direct gap, at Γ, is forbidden or nearly so: its Kane energy 2|p|²/m is under 0.01 eV. The first transition at that point whose mean Kane energy is 1 eV or more lies 0.05 eV higher.", "Up to 11 eV, the mean ε₂, smoothed by 0.1 eV, has peaks of 2.3 at 7.6 eV, 2.5 at 8.6 eV and 3.6 at 10.3 eV.", "The onsets share the error of HSE06's gap. In our tests on crystals other than halides to which it gave 4 to 6 eV, HSE06 missed 14 measured band gaps by 0.4 eV on average, nearly always too narrow, and 28 edges of absorption by as much, either way."]}, "run_times": {"this_property": ["HSE06 single point (80 atoms, 2×2×2 k-mesh): 43 s on 32 vCPUs (Intel Xeon).", "r²SCAN single point with independent-particle optics (80 atoms, 3×3×3 k-mesh, 631 bands, k·p interpolation between the k-points): 3.1 min on 16 vCPUs (Intel Xeon).", "r²SCAN single point with independent-particle optics (80 atoms, 3×3×3 k-mesh, 1 k-point for the optics, 182 empty bands): 89 s on 16 vCPUs (Intel Xeon).", "Together these used 97 vCPU-minutes."]}}